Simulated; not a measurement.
{"formula": "Y3Si", "space_group": "Pnma", "property": "magnetic ground state among collinear orders", "method": {"name": "r²SCAN", "program": "dft", "known_error": "On metals with no moment on V to Ni or in an f shell in our tests, it told rightly whether a magnet has a net moment or is an antiferromagnet in 4 of 7, gave moments to 7 of 18 that have no magnetic order, and made weak magnets' moments several times too large. Its competing phases and elements may have used one too. Put on one zero, their energies agreed within 0.13 meV per atom in nine of ten, but about one magnetic run in fifty ended in another state."}, "notes": ["The moments are spins alone, and a site's is that within a sphere whose radius is about 0.4 of its atom's shortest bond.", "A label such as Y1 counts that element's sites, in the structure's order.", "The polarisation is averaged over about 0.1 eV.", "r²SCAN can give a metal moments that are too large, or that the real one lacks, and can choose the wrong order."], "caution": "Some of these results are doubtful; see the notes after them.", "structure": {"cell": {"a": 7.669, "b": 9.226, "c": 6.348}, "sites": [["Y", "4c", 0.0331, 0.25, 0.1347], ["Y", "8d", 0.1769, 0.0578, 0.6516], ["Si", "4c", 0.376, 0.25, 0.9346]], "relaxed_in": "r²SCAN", "starting_structure": "a calculated one from the Open Quantum Materials Database"}, "values": {"magnetic_order": "ferromagnetic", "kind_of_order_is_decided_in_this_method": false, "net_moment_μB_per_formula_unit": 1.1, "magnetisation_T": 0.11, "site_moments_μB": {"Y1": 0.08, "Y2": 0.16}, "spin_polarisation_at_fermi_level_percent": 19, "list_of_orders": [{"order": "parallel spins", "energy_meV_per_magnetic_atom": 0}, {"order": "spins opposed in none of the Y2–Y2 pairs at 3.54 Å and all at 5.30 Å (0.2 μB on only half of the Y)", "energy_meV_per_magnetic_atom": 1.3}, {"order": "spins opposed in 1/3 of the Y2–Y2 pairs at 3.54 Å and none at 5.30 Å", "energy_meV_per_magnetic_atom": 15.8}, {"order": "spins opposed in 2/3 of the Y2–Y2 pairs at 3.54 Å and all at 5.30 Å (0.2 μB on only half of the Y)", "energy_meV_per_magnetic_atom": 19.8}]}, "ground_state": {"method": "r²SCAN", "program": "dft", "energy_above_hull_meV_per_atom": 24}, "notes_on_the_results": {"notes": ["By their coarse meshes of k-points, the list's energies can be several meV off.", "The magnetic order is undecided, since the lowest states are too close to rank with confidence. One of them has opposed spins and no net moment, and the values are for another.", "This is the lowest state found from 35 collinear starts. The list's distances and energies, per Y, are from rougher runs with fewer k-points, on the structure relaxed from parallel spins. With the two compared states relaxed and with the full k-points, the best other state lies 0.9 meV per Y higher. The list leaves out the state without moments, which lies at +47."]}}